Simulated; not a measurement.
{"formula": "Cs2AgBiCl6", "space_group": "Fm-3m", "property": "relaxed structure and ground state", "method": {"name": "rev-vdW-DF2", "program": "VASP 6.6.1", "in_general": "The crystal is relaxed with density functional theory in VASP, a plane-wave PAW code, using rev-vdW-DF2, a nonlocal van der Waals functional, with spin. DFT starts from a learned potential's guess (PET-MAD or PET-OMat) where that lies near the starting structure, and from the starting structure too where the guess goes far. A few collinear magnetic orders are tried wherever a moment survives, and the relaxation keeps the starting symmetry unless such an order lowers it. All this is at 0 K, for perfectly ordered crystals, without zero-point energy, spin–orbit coupling or a Hubbard U. VASP gives the energies, forces and stresses, and our own optimiser moves the atoms and the cell, with the stress corrected for the finite cutoff.", "caveats": ["Spin–orbit coupling, which is left out, may narrow this gap. In our tests on 266 insulators with bismuth, pooled over methods from PBE and r²SCAN to hybrids and G₀W₀, it took 0.45 eV off the gap in the median, and up to 1.7."]}, "values": {"volume_Å3_per_atom": 31.24, "density_g_per_cm3": 4.23, "formation_energy_eV_per_atom": -1.509, "band_gap_eV": 1.72, "least_direct_gap_eV": 2.72, "magnetic_order": "none"}, "structure": {"cell": {"a": 10.771}, "sites": [["Cs", "8c", 0.25, 0.25, 0.25], ["Ag", "4a", 0, 0, 0], ["Bi", "4b", 0.5, 0.5, 0.5], ["Cl", "24e", 0.2483, 0, 0]], "relaxed_in": "rev-vdW-DF2", "starting_structure": "a measured one from the Crystallography Open Database", "before_relaxation": {"space_group": "Fm-3m", "cell": {"a": 10.793}, "sites": [["Cs", "8c", 0.25, 0.25, 0.25], ["Ag", "4a", 0, 0, 0], ["Bi", "4b", 0.5, 0.5, 0.5], ["Cl", "24e", 0.2522, 0, 0]]}}, "measured": ["Measured at an unlisted temperature: a = 10.793 Å (Gao et al., RSC Advances, 2024; COD 7249637). The relaxed volume is 0.6% smaller. In the measured cell, the relaxed fractional coordinates put every atom within 0.05 Å of its measured place."], "notes_on_the_results": {"notes": ["Relaxed Cs₂AgBiCl₆: space group Fm-3m, 10 atoms in the primitive cell, 31.24 Å³ per atom, 4.23 g/cm³", "Neighbours: Cs has 12 Cl at 3.81 Å [CsCl₁₂ cuboctahedron]. Ag has 6 Cl at 2.67 Å [AgCl₆ octahedron]. Bi has 6 Cl at 2.71 Å [BiCl₆ octahedron]. Cl has 1 Ag at 2.67 Å, 1 Bi at 2.71 Å (Ag–Cl–Bi 180°) and 4 Cs at 3.81 Å.", "Formation energy: −1.509 eV per atom, from bcc Cs (space group Im-3m), fcc Ag (space group Fm-3m), rhombohedral Bi (space group R-3m) and Cl₂ molecules.", "Magnetism: no moments survive from a start with parallel spins.", "Band gap (rev-vdW-DF2): 1.72 eV, indirect, from X to L. The least direct gap is 2.72 eV, at a point near k = (0.76, 0.5, 0.24). Spin–orbit coupling, which is left out, may narrow this gap. In our tests on 266 insulators with bismuth, pooled over methods from PBE and r²SCAN to hybrids and G₀W₀, it took 0.45 eV off the gap in the median, and up to 1.7. Here k is in the reciprocal axes of the conventional cell."]}, "run_times": {"this_calculation": ["VASP, rev-vdW-DF2 single point, 2 runs (10 atoms): 35 s (16 k-points, spin-polarised, light settings) and 61 s (4×4×4 k-mesh) on 16 vCPUs.", "The learned potential PET-OMat, finite-difference Hessian to precondition DFT's relaxation (10 atoms): 10 s on 4 vCPUs (AMD EPYC).", "VASP, rev-vdW-DF2 relaxation (10 atoms, 16 k-points, 3 steps): 1.9 min on 16 vCPUs (Intel Xeon).", "VASP, rev-vdW-DF2 single point with band energies (10 atoms, 3×3×3 k-mesh, bands at 64 k-points): 2.2 min on 16 vCPUs (Intel Xeon).", "Together these used 92 vCPU-minutes."]}}